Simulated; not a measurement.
{"film": "amorphous Ga–Zn oxide (Ga:Zn = 5:1)", "defect": "one added H", "method": "Plane-wave PAW DFT in VASP 6.6.1, with the potentials In_d, Ga_d_GW, Zn, O and H, at 450 eV, in a periodic amorphous cell of about 72 metal atoms, made self-consistent at the one k-point (¼, ¼, ¼). Each run begins with a rough one in PBEsol, which in a charged cell gives a BRMIX warning, as it starts from neutral atoms. Every run is a single point at a structure that r²SCAN relaxed in our DFT code, in a cell that a learned potential had quenched. A defect's structure is a minimum from a search about one site. It needn't be the lowest there, nor its charge the stable one. The cell has one defect for about 100 O, and a uniform background cancels any charge. Its O are matched to the perfect film's by the least movement, which also names any vacant site, and a distance from the defect is from the nearest of that site and its H. The O K edge is the absorption of X-rays by one O's 1s electron, in the dipole approximation, as the mean of three polarisations. The cell is made self-consistent, without spin, with a whole 1s electron or half of one taken from that O and from the cell, in the meta-GGA r²SCAN or LAK. With that density held, the empty levels are found at four special k-points. A line's energy is its level, plus the cost in total energy of the whole hole in the same functional, plus one constant for each method, which puts crystalline ZnO's highest peak at 537.6 eV, the median of seven published spectra, which span 1.1 eV. Lines are Gaussians, 1 eV wide at half height, and there are no vibrations or excitations of a second electron. Everything is for 528 to 548 eV. The edge is where the cross-section first reaches 0.25 Mb, the mean energy is weighted by it, and a peak is a maximum that stands out by 3% of the highest. An initial-state shift is the depth of r²SCAN's 1s level with no hole, less the mean in the perfect cell. For that, the levels of the half of the atoms that lie furthest from the defect are aligned with the perfect cell's. The O is the hydroxyl's, or at a vacancy the one within 4 Å whose level the vacancy changes most, up or down. It's compared with the O at the same site of the perfect film. A film's spectrum would be the mean over all its O. The initial-state shifts aren't corrected for the charged defect's periodic images or background. In, Ga and Zn count as bonded to O within 2.65, 2.35 and 2.5 Å, and to H within 2.45, 2.2 and 2.25, and H to O within 1.3.", "film's_making": "The film is modelled by 8 cubic, periodic and stoichiometric cells of 174 atoms, with no surface and no hydrogen of their own. A learned potential cooled each from a melt, at 10 K/ps from 1,900 to 700 K, at no pressure. r²SCAN relaxed the cells to zero pressure, though a cube keeps a shear stress of about 1 GPa, and aged them: it put a vacancy (neutral, and +2) or a proton at each O, or a hydride beside each metal atom, relaxed, undid that and relaxed again, and kept any form that was over 0.04 eV lower with no O–O or metal–metal bond. A wider search can still find lower ones. A sputtered or ALD film isn't made so, and its structure may differ.", "known_errors": "At three sites in r²SCAN with a whole hole, a 3×3×3 mesh in place of the four k-points changed the cross-section by 1% on average, and moved the edge and peaks by at most 0.1 eV, though a faint peak can come or go. No larger cell was tried, and no second code has repeated a spectrum.", "lab_check": "Six measured peaks of crystalline β-Ga₂O₃, In₂O₃ and Mg(OH)₂ were compared with our nearest ones. On the scale that we had fixed beforehand, from the highest peaks of ZnO and MgO, r²SCAN's with a whole hole were 1.0 eV off on average, or 30% of the peaks' spacing, which misses our bar of 15%. That matched different peaks of MgO, so after seeing the spectra we set the scale here on ZnO alone. On it the miss is 0.5 eV (15%) with a whole hole in either functional, which is no fresh test. Half a hole does as well on the oxides, but gives no separate first peak in the hydroxide. The heights weren't checked, and we found no measured spectrum of a film like these or of a defect.", "series": "O K edges: added H atoms in amorphous Ga–Zn oxide (Ga:Zn = 5:1)", "cell": {"name": "cell 7, site 171", "atoms_with_no_defect": "Ga60 Zn12 O102", "side_Å": 12.86, "film's_density_g/cm³": 5.2}, "charge": "+1", "hydrogen_is": "a hydroxyl", "atoms_within_4_Å_of_the_defect_or_described_below,_by_their_numbers_in_this_cell,_xyz_in_Å": "H 174: 0.00 0.00 0.00; O 148: 0.70 -0.68 0.17; O 158: -1.49 0.90 0.56; Ga 52: 0.79 -0.84 2.05; Ga 7: 0.63 -2.18 -1.00; Ga 34: -2.33 -0.48 1.37; O 145: -1.00 -1.43 2.31; O 109: 0.77 2.31 -1.75; O 97: 2.15 1.90 0.93; O 123: -1.10 -2.39 -1.56; O 92: -0.53 0.06 -3.07; Ga 5: 1.00 2.98 -0.06; O 171: 0.74 0.73 3.01; Ga 4: -2.25 2.56 0.40; O 102: 1.65 -1.90 -2.48; O 165: -3.10 -0.34 -1.81; Zn 64: -0.77 2.04 -2.95; Ga 1: -1.80 -1.35 -2.94; O 115: -0.77 3.65 0.01; O 169: 1.10 -3.60 0.03; Ga 54: 1.16 -0.49 -3.55; O 95: 1.72 -2.30 2.61; O 86: -3.39 -1.84 0.57; Ga 26: 3.69 1.45 -0.13; O 156: 3.91 -0.32 0.60", "about_this_form": ["The film doesn't go back once this defect is undone, so its changes include a lasting rearrangement."], "O": "atom 148", "is": "a hydroxyl's O", "neighbours_(and_how_many_O_each_metal_has)": "Ga at 1.89 Å (4 O), Ga at 1.90 Å (4 O); H at 0.991 Å", "from_the_defect_Å": 0.99, "in_the_perfect_film": "Ga at 1.85 Å (4 O), Ga at 1.86 Å (4 O), Ga at 2.04 Å (5 O)", "moved_from_there_Å": 0.23, "initial-state_shift_in_r²SCAN_eV": 1.26, "of_which_the_change_from_the_perfect_film_eV": 1.06, "absorption_in_the_perfect_film": {"cross-section_in_Mb_at_every_0.5_eV_from_528_eV": {"r²SCAN, whole hole": "0.00 0.00 0.00 0.00 0.00 0.00 0.00 0.01 0.05 0.15 0.42 0.81 1.12 1.25 1.04 0.81 0.73 0.72 0.77 0.87 0.93 0.88 0.76 0.65 0.64 0.65 0.63 0.54 0.45 0.39 0.37 0.38 0.41 0.44 0.47 0.44 0.37 0.32 0.28 0.25 0.24", "r²SCAN, half a hole": "0.00 0.00 0.00 0.00 0.00 0.00 0.00 0.02 0.07 0.17 0.33 0.54 0.83 1.03 1.03 0.93 0.83 0.81 0.85 0.98 1.10 1.12 0.98 0.87 0.87 0.87 0.86 0.79 0.63 0.51 0.48 0.49 0.50 0.55 0.56 0.52 0.46 0.40 0.34 0.30 0.30", "LAK, whole hole": "0.00 0.00 0.00 0.00 0.00 0.00 0.00 0.02 0.06 0.17 0.46 0.82 1.10 1.21 1.00 0.82 0.73 0.72 0.73 0.81 0.88 0.83 0.72 0.63 0.61 0.61 0.61 0.53 0.44 0.39 0.37 0.39 0.42 0.44 0.46 0.40 0.35 0.31 0.27 0.25 0.24"}, "peaks_in_eV_(and_Mb)": {"r²SCAN, whole hole": "534.4 (1.25), 538.0 (0.93), 545.0 (0.47)", "r²SCAN, half a hole": "534.7 (1.05), 538.3 (1.13), 544.8 (0.57)", "LAK, whole hole": "534.4 (1.21), 538.0 (0.88), 544.9 (0.46)"}, "edge_eV": {"r²SCAN, whole hole": 532.73, "r²SCAN, half a hole": 532.77, "LAK, whole hole": 532.67}, "mean_energy_eV": {"r²SCAN, whole hole": 538.81, "r²SCAN, half a hole": 539.33, "LAK, whole hole": 538.76}}, "absorption_with_the_defect": {"cross-section_in_Mb_at_every_0.5_eV_from_528_eV": {"r²SCAN, whole hole": "0.00 0.00 0.00 0.00 0.00 0.00 0.00 0.00 0.00 0.00 0.01 0.05 0.12 0.30 0.60 0.87 1.11 1.07 1.05 1.24 1.35 1.39 1.41 1.24 0.96 0.81 0.70 0.59 0.50 0.45 0.46 0.51 0.53 0.46 0.37 0.32 0.33 0.34 0.31 0.26 0.24", "r²SCAN, half a hole": "0.00 0.00 0.00 0.00 0.00 0.00 0.00 0.00 0.00 0.00 0.02 0.05 0.13 0.24 0.35 0.54 0.75 0.80 0.76 0.76 0.83 1.03 1.39 1.58 1.57 1.44 1.22 0.99 0.79 0.65 0.67 0.79 0.79 0.65 0.51 0.46 0.48 0.45 0.37 0.33 0.30", "LAK, whole hole": "0.00 0.00 0.00 0.00 0.00 0.00 0.00 0.00 0.00 0.00 0.01 0.04 0.11 0.28 0.58 0.86 1.12 1.14 1.13 1.31 1.33 1.26 1.25 1.16 0.94 0.81 0.70 0.58 0.49 0.45 0.47 0.52 0.53 0.46 0.37 0.31 0.31 0.33 0.30 0.24 0.23"}, "peaks_in_eV_(and_Mb)": {"r²SCAN, whole hole": "536.1 (1.13), 538.8 (1.41), 543.8 (0.53)", "r²SCAN, half a hole": "536.4 (0.81), 539.7 (1.59), 543.7 (0.82)", "LAK, whole hole": "536.2 (1.17), 537.8 (1.35), 543.8 (0.54)"}, "edge_eV": {"r²SCAN, whole hole": 534.39, "r²SCAN, half a hole": 534.56, "LAK, whole hole": 534.43}, "mean_energy_eV": {"r²SCAN, whole hole": 539.67, "r²SCAN, half a hole": 540.59, "LAK, whole hole": 539.65}}, "change_from_the_perfect_film_eV": {"edge": {"r²SCAN, whole hole": 1.66, "r²SCAN, half a hole": 1.79, "LAK, whole hole": 1.76}, "mean energy": {"r²SCAN, whole hole": 0.86, "r²SCAN, half a hole": 1.26, "LAK, whole hole": 0.88}}, "run_times": ["r²SCAN ground state, with core levels and field gradients, in VASP, 2 runs (174 to 175 atoms): 575 to 826 s each on 16 vCPUs (AMD EPYC).", "r²SCAN single point with a core hole, and its absorption at that density, in VASP, 2 runs (174 to 175 atoms): 1,181 to 1,989 s each on 16 vCPUs (AMD EPYC, Intel Xeon).", "r²SCAN single point with half a core hole, and its absorption at that density, in VASP, 2 runs (174 to 175 atoms): 1,304 to 1,336 s each on 16 vCPUs (Intel Xeon).", "LAK single point with a core hole, and its absorption at that density, in VASP, 2 runs (174 to 175 atoms): 1,760 to 2,326 s each on 16 vCPUs (AMD EPYC, Intel Xeon).", "LAK ground state, with core levels and field gradients, in VASP, 2 runs (174 to 175 atoms): 458 to 904 s each on 16 vCPUs (AMD EPYC, Intel Xeon)."]}